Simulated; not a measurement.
{"material": "HfH₂ on ZnTe(001)", "family": "metallic compounds on III–V and II–VI semiconductors", "design": {"semiconductor": "ZnTe", "face": "(001)", "contact": "HfH2"}, "name": "HfH₂ on ZnTe(001)", "semiconductor": "ZnTe", "semiconductor_face": "(001)", "contact": "HfH2", "contact_structure": "relaxed from COD 2310961", "contact_space_group": "I4/mmm", "spin": "none, so any magnetic order is left out", "terminating_element": null, "segregated_element": null, "method": "Periodic cells of alternating semiconductor and contact, each with two interfaces and its own orientation of the contact, which takes the strain. The learned potential PET-MAD chose each cell's endings and arrangement. Our DFT code then relaxed all but the semiconductor's middle in r²SCAN (PAW, 480 eV). A barrier joins r²SCAN's Fermi level to the bulk's HSE06 band edges through the electrostatic potential in that middle, with spin–orbit coupling in the valence edge. It and the interface energy are means of the cell's two interfaces. The interface energy is against the bulk semiconductor and the strained contact, whose strain energy is the learned potential's, at the chemical potentials given, which are in the middle of any range that is left free, and against the pure element for any added atoms. That with no reservoir has each cell at the potentials that favour it least, of those that the two crystals allow. A relaxation has settled once its forces are under 0.12 eV/Å and the next step promises under 0.03 eV, or once they are under 0.35 eV/Å and two steps have gained under 0.03 eV.", "check_against_measurements": {"summary": "This method failed its comparison with measurements on such contacts. Against 47 published barriers of cleanly laid contacts on III–V crystals, nearly all pure metals and two on an antimony-covered face, it was 0.30 eV off (root mean square), and 0.19 eV too low on average. The difference between two contacts on one crystal was 0.22 eV off, which is worse than the 0.17 eV of predicting none, though the difference between two semiconductors under one metal did beat that. These compounds, the ordered alloys and interface energies are unchecked. So these values are this method's, and aren't known to be a real contact's.", "properties": {}}, "notes": ["every interface is clean and at 0 K; the search lets the outer 3 to 4 Å of each crystal mix, which for a reactive metal can take up most or all of the contact, as that may be only 11 Å thick", "the search is short and can miss the lowest arrangement, and the barriers have no image lowering or band bending", "the k-mesh is shifted to leave out the zone's centre, so states at a band's very edge aren't sampled; a negative barrier means that the Fermi level lies in the band, and its size is rough", "VASP supplied the band edges' small steps from the k-mesh to the true extrema, and the spin–orbit shift", "the comparison with measurements above has no II–VI crystal; in a separate one, electron barriers on ZnS, ZnTe and CdTe were nearly 0.4 eV too low"], "caution": "Some of these results are doubtful; see the notes after them.", "electron_barrier_eV": 0.85, "hole_barrier_eV": 1.1, "hse06_band_gap_eV": 1.96, "interface_energy_J_per_m2": 0.92, "interface_energy_with_no_reservoir_J_per_m2": 1.22, "values_are": "means over the cells", "cells_without_a_result": 0, "barrier_standard_error_eV": 0.14, "barrier_standard_error_is": "from these cells' scatter", "chemical_potentials_against_the_elements_eV": {"Zn": -0.57, "Te": -0.57, "Hf": -0.8, "H": -0.4}, "cells": [{"contact_face": "(101)", "contact_strains_percent": [-0.4, -2.0], "area_angstrom2": 112.2, "formula": "H120Hf60Te48Zn42", "electron_barrier_eV": 0.96, "hole_barrier_eV": 1.0, "interface_energy_J_per_m2": 0.93, "k_mesh": [4, 2, 1], "largest_force_eV_per_angstrom": 0.095, "relaxation_settled": true, "thickest_mixed_layer_angstrom": 0.0, "contact_atoms": 180, "contact_atoms_over_3.6_angstrom_from_the_semiconductors": 121, "structure_from_the_learned_potential": {"lattice_angstrom": [[4.324, 8.647, 0.0], [-8.647, 8.647, 0.0], [-1.164, 6.798, 37.685]], "species": ["H", "H", "H", "H", "H", "H", "H", "H", "H", "H", "H", "H", "H", "H", "H", "H", "H", "H", "H", "H", "H", "H", "H", "H", "Hf", "Hf", "Hf", "Hf", "Hf", "Hf", "Hf", "Hf", "Hf", "Hf", "Hf", "Hf", "H", "H", "H", "H", "H", "H", "H", "H", "H", "H", "H", "H", "Te", "Te", "Te", "Te", "Te", "Te", "Zn", "Zn", "Zn", "Zn", "Zn", "Zn", "Te", "Te", "Te", "Te", "Te", "Te", "Zn", "Zn", "Zn", "Zn", "Zn", "Zn", "Te", "Te", "Te", "Te", "Te", "Te", "Zn", "Zn", "Zn", "Zn", "Zn", "Zn", "Te", "Te", "Te", "Te", "Te", "Te", "Zn", "Zn", "Zn", "Zn", "Zn", "Zn", "Te", "Te", "Te", "Te", "Te", "Te", "Zn", "Zn", "Zn", "Zn", "Zn", "Zn", "Te", "Te", "Te", "Te", "Te", "Te", "Zn", "Zn", "Zn", "Zn", "Zn", "Zn", "Te", "Te", "Te", "Te", "Te", "Te", "Zn", "Zn", "Zn", "Zn", "Zn", "Zn", "Te", "Te", "Te", "Te", "Te", "Te", "H", "H", "H", "H", "H", "H", "H", "H", "H", "H", "Hf", "H", "H", "Hf", "Hf", "Hf", "Hf", "Hf", "Hf", "Hf", "Hf", "Hf", "Hf", "Hf", "H", "H", "H", "H", "H", "H", "H", "H", "H", "H", "H", "H", "H", "H", "H", "H", "H", "H", "H", "H", "H", "H", "H", "H", "Hf", "Hf", "Hf", "Hf", "Hf", "Hf", "Hf", "Hf", "Hf", "Hf", "Hf", "Hf", "H", "H", "H", "H", "H", "H", "H", "H", "H", "H", "H", "H", "H", "H", "H", "H", "H", "H", "H", "H", "H", "H", "H", "H", "Hf", "Hf", "Hf", "Hf", "Hf", "Hf", "Hf", "Hf", "Hf", "Hf", "Hf", "Hf", "H", "H", "H", "H", "H", "H", "H", "H", "H", "H", "H", "H", "H", "H", "H", "H", "H", "H", "H", "H", "H", "H", "H", "H", "Hf", "Hf", "Hf", "Hf", "Hf", "Hf", "Hf", "Hf", "Hf", "Hf", "Hf", "Hf"], "cartesian_positions_angstrom": [[-0.63, 1.277, -14.663], [-1.348, 12.796, -14.631], [-4.237, 7.048, -14.72], [-2.44, 4.165, -14.639], [-2.783, 9.914, -14.649], [-6.046, 9.92, -14.628], [0.464, 9.932, -14.624], [-3.154, 15.694, -14.612], [-0.992, 7.049, -14.59], [0.804, 4.157, -14.564], [-4.592, 12.783, -14.539], [2.25, 7.02, -14.51], [0.844, 2.187, -13.418], [-4.533, 10.781, -13.344], [-2.744, 7.942, -13.361], [-6.012, 8.006, -13.35], [-4.202, 5.012, -13.331], [1.952, 10.882, -13.302], [-1.254, 10.829, -13.291], [-0.946, 5.048, -13.255], [-3.117, 13.67, -13.249], [2.309, 5.038, -13.213], [3.695, 7.899, -13.242], [0.565, 7.91, -13.192], [-4.393, 6.932, -12.766], [-0.779, 1.208, -12.635], [0.407, 9.855, -12.604], [-2.878, 9.8, -12.595], [-3.238, 15.609, -12.565], [-1.159, 6.944, -12.541], [-2.585, 4.093, -12.511], [0.682, 4.018, -12.506], [-1.476, 12.692, -12.502], [-4.74, 12.622, -12.463], [-6.192, 9.865, -12.499], [2.141, 6.902, -12.364], [-1.176, 8.874, -12.205], [-7.864, 8.841, -12.127], [-4.497, 8.802, -12.021], [-3.055, 11.662, -11.959], [-0.971, 3.068, -11.958], [-2.821, 6.032, -11.979], [-5.915, 5.995, -11.982], [-4.752, 14.629, -11.844], [0.403, 6.005, -11.807], [0.171, 11.701, -11.797], [0.964, 2.266, -11.532], [-5.015, 10.993, -11.374], [2.07, 8.899, -10.252], [2.21, 4.828, -10.057], [-2.272, 8.45, -9.987], [-6.527, 8.32, -9.97], [-2.163, 4.319, -9.735], [-2.005, 12.845, -9.717], [-0.109, 8.728, -8.471], [0.044, 4.378, -8.404], [-4.248, 12.969, -8.426], [-8.636, 8.688, -8.436], [-4.385, 8.522, -8.401], [-4.249, 4.358, -8.22], [0.021, 2.192, -6.926], [0.026, 6.555, -6.928], [0.012, 10.779, -6.849], [-4.323, 6.496, -6.779], [-4.36, 10.771, -6.964], [-4.352, 15.149, -6.923], [-6.486, 6.486, -5.35], [-6.486, 10.809, -5.35], [2.162, 6.486, -5.35], [-2.162, 2.162, -5.35], [-2.162, 6.486, -5.35], [-2.162, 10.809, -5.35], [-6.486, 8.647, -3.822], [-6.486, 12.971, -3.822], [2.162, 8.647, -3.822], [-2.162, 4.324, -3.822], [-2.162, 8.647, -3.822], [-2.162, 12.971, -3.822], [-4.324, 4.324, -2.293], [-4.324, 8.647, -2.293], [-4.324, 12.971, -2.293], [4.324, 8.647, -2.293], [0.0, 4.324, -2.293], [0.0, 8.647, -2.293], [-4.324, 6.486, -0.764], [-4.324, 10.809, -0.764], [-4.324, 15.133, -0.764], [0.0, 2.162, -0.764], [0.0, 6.486, -0.764], [0.0, 10.809, -0.764], [-2.162, 2.162, 0.764], [-2.162, 6.486, 0.764], [-2.162, 10.809, 0.764], [-6.486, 6.486, 0.764], [-6.486, 10.809, 0.764], [2.162, 6.486, 0.764], [-2.162, 4.324, 2.293], [-2.162, 8.647, 2.293], [-2.162, 12.971, 2.293], [-6.486, 8.647, 2.293], [-6.486, 12.971, 2.293], [2.162, 8.647, 2.293], [4.324, 8.647, 3.822], [0.0, 4.324, 3.822], [0.0, 8.647, 3.822], [0.0, 12.971, 3.822], [-4.324, 8.647, 3.822], [-4.324, 12.971, 3.822], [0.0, 2.162, 5.35], [0.0, 6.486, 5.35], [0.0, 10.809, 5.35], [-4.324, 6.486, 5.35], [-4.324, 10.809, 5.35], [-4.324, 15.133, 5.35], [-6.499, 6.448, 6.879], [-6.491, 10.802, 6.833], [2.166, 6.488, 6.904], [2.167, 10.781, 6.838], [-2.154, 6.562, 6.859], [-2.162, 10.786, 6.843], [-2.155, 4.34, 8.278], [-6.511, 8.656, 8.368], [-2.246, 12.888, 8.424], [-6.488, 12.906, 8.433], [-2.077, 8.71, 8.477], [2.171, 8.686, 8.463], [-4.306, 4.382, 9.708], [-4.329, 8.59, 9.792], [-0.075, 4.352, 9.829], [-8.61, 8.658, 9.949], [-4.372, 12.83, 10.013], [0.071, 8.772, 10.078], [-4.45, 6.456, 11.182], [0.122, 6.462, 11.386], [-4.438, 15.056, 11.411], [-0.1, 2.25, 11.428], [0.164, 11.125, 11.586], [-4.423, 10.449, 11.831], [2.165, 8.439, 12.934], [-6.311, 13.191, 13.175], [-3.005, 13.236, 13.302], [-2.659, 7.555, 13.333], [-5.963, 7.569, 13.365], [-0.959, 4.589, 13.356], [-4.157, 4.625, 13.442], [-1.326, 10.316, 13.594], [2.006, 10.406, 13.607], [-7.653, 10.301, 13.673], [2.17, 6.548, 13.66], [-4.776, 16.198, 13.72], [0.453, 7.554, 13.699], [-4.288, 6.533, 13.984], [0.747, 3.584, 14.007], [-1.427, 12.26, 14.062], [-2.546, 3.644, 14.068], [-3.17, 15.157, 14.053], [-1.108, 6.484, 14.051], [-4.653, 12.307, 14.056], [-0.697, 0.772, 14.098], [0.376, 9.417, 14.131], [-2.874, 9.369, 14.164], [-6.04, 9.39, 14.162], [0.61, 5.527, 14.656], [-4.894, 14.206, 14.684], [-1.564, 14.167, 14.768], [-3.076, 11.293, 14.784], [-2.716, 5.529, 14.792], [-6.244, 11.316, 14.786], [-4.466, 8.368, 14.834], [-0.875, 2.674, 14.805], [0.185, 11.304, 14.84], [-1.259, 8.381, 14.844], [-7.668, 8.4, 14.842], [2.001, 8.392, 14.867], [2.046, 6.455, 15.987], [-2.641, 3.553, 16.108], [0.611, 3.551, 16.074], [-4.802, 12.212, 16.082], [-1.561, 12.193, 16.121], [-3.361, 15.096, 16.105], [-4.436, 6.432, 16.142], [0.24, 9.313, 16.151], [-1.207, 6.439, 16.127], [-3.0, 9.303, 16.187], [3.499, 9.315, 16.144], [-6.228, 9.314, 16.182], [1.879, 8.313, 16.832], [0.444, 5.455, 16.775], [-1.007, 2.572, 16.858], [0.067, 11.211, 16.88], [-1.368, 8.318, 16.886], [-2.815, 5.44, 16.863], [-1.729, 14.089, 16.845], [-3.186, 11.217, 16.864], [-4.611, 8.306, 16.905], [-7.854, 8.327, 16.871], [-5.001, 14.113, 16.779], [-6.419, 11.222, 16.857], [3.493, 7.333, 17.533], [2.049, 4.473, 17.515], [0.615, 1.577, 17.565], [1.698, 10.216, 17.566], [0.263, 7.325, 17.54], [-1.174, 4.464, 17.55], [-0.111, 13.104, 17.572], [-1.556, 10.221, 17.571], [-2.983, 7.324, 17.581], [-6.236, 7.325, 17.569], [-3.373, 13.118, 17.531], [-4.798, 10.22, 17.565], [1.734, 8.25, 18.889], [0.289, 5.364, 18.846], [-1.138, 2.48, 18.897], [-0.057, 11.129, 18.914], [-1.508, 8.247, 18.911], [-2.94, 5.358, 18.904], [-1.857, 14.007, 18.89], [-3.305, 11.128, 18.894], [-4.74, 8.239, 18.924], [-7.985, 8.245, 18.901], [-5.113, 14.014, 18.841], [-6.55, 11.126, 18.889], [3.359, 7.255, 19.566], [1.912, 4.377, 19.56], [0.482, 1.492, 19.601], [1.568, 10.142, 19.607], [0.115, 7.25, 19.578], [-1.315, 4.37, 19.604], [-0.232, 13.019, 19.62], [-1.681, 10.145, 19.602], [-3.117, 7.246, 19.617], [-6.356, 7.25, 19.602], [-3.487, 13.024, 19.567], [-4.926, 10.139, 19.594], [-3.657, 14.915, 20.26], [-5.103, 12.04, 20.266], [-6.537, 9.146, 20.297], [3.194, 9.142, 20.295], [1.744, 6.266, 20.258], [0.312, 3.383, 20.31], [-2.928, 3.382, 20.343], [-0.05, 9.147, 20.283], [-1.489, 6.26, 20.314], [-4.732, 6.261, 20.332], [-1.858, 12.039, 20.31], [-3.292, 9.149, 20.292], [3.24, 7.174, 21.603], [1.785, 4.288, 21.604], [0.355, 1.401, 21.642], [1.447, 10.066, 21.651], [-0.031, 7.179, 21.617], [-1.448, 4.274, 21.66], [-0.348, 12.928, 21.67], [-1.799, 10.069, 21.637], [-3.243, 7.168, 21.654], [-6.456, 7.168, 21.64], [-3.6, 12.931, 21.611], [-5.046, 10.046, 21.626], [-3.765, 14.833, 22.281], [-5.236, 11.933, 22.293], [-6.665, 9.066, 22.331], [3.055, 9.055, 22.342], [1.595, 6.196, 22.283], [0.177, 3.285, 22.361], [1.266, 11.942, 22.406], [-0.175, 9.071, 22.318], [-1.638, 6.159, 22.362], [-4.84, 6.164, 22.383], [-1.987, 11.948, 22.356], [-3.42, 9.076, 22.313]]}, "structure_relaxed_in_r2scan": {"lattice_angstrom": [[4.324, 8.647, 0.0], [-8.647, 8.647, 0.0], [-1.226, 6.803, 37.734]], "species": ["H", "H", "H", "H", "H", "H", "H", "H", "H", "H", "H", "H", "H", "H", "H", "H", "H", "H", "H", "H", "H", "H", "H", "H", "Hf", "Hf", "Hf", "Hf", "Hf", "Hf", "Hf", "Hf", "Hf", "Hf", "Hf", "Hf", "H", "H", "H", "H", "H", "H", "H", "H", "H", "H", "H", "H", "Te", "Te", "Te", "Te", "Te", "Te", "Zn", "Zn", "Zn", "Zn", "Zn", "Zn", "Te", "Te", "Te", "Te", "Te", "Te", "Zn", "Zn", "Zn", "Zn", "Zn", "Zn", "Te", "Te", "Te", "Te", "Te", "Te", "Zn", "Zn", "Zn", "Zn", "Zn", "Zn", "Te", "Te", "Te", "Te", "Te", "Te", "Zn", "Zn", "Zn", "Zn", "Zn", "Zn", "Te", "Te", "Te", "Te", "Te", "Te", "Zn", "Zn", "Zn", "Zn", "Zn", "Zn", "Te", "Te", "Te", "Te", "Te", "Te", "Zn", "Zn", "Zn", "Zn", "Zn", "Zn", "Te", "Te", "Te", "Te", "Te", "Te", "Zn", "Zn", "Zn", "Zn", "Zn", "Zn", "Te", "Te", "Te", "Te", "Te", "Te", "H", "H", "H", "H", "H", "H", "H", "H", "H", "H", "Hf", "H", "H", "Hf", "Hf", "Hf", "Hf", "Hf", "Hf", "Hf", "Hf", "Hf", "Hf", "Hf", "H", "H", "H", "H", "H", "H", "H", "H", "H", "H", "H", "H", "H", "H", "H", "H", "H", "H", "H", "H", "H", "H", "H", "H", "Hf", "Hf", "Hf", "Hf", "Hf", "Hf", "Hf", "Hf", "Hf", "Hf", "Hf", "Hf", "H", "H", "H", "H", "H", "H", "H", "H", "H", "H", "H", "H", "H", "H", "H", "H", "H", "H", "H", "H", "H", "H", "H", "H", "Hf", "Hf", "Hf", "Hf", "Hf", "Hf", "Hf", "Hf", "Hf", "Hf", "Hf", "Hf", "H", "H", "H", "H", "H", "H", "H", "H", "H", "H", "H", "H", "H", "H", "H", "H", "H", "H", "H", "H", "H", "H", "H", "H", "Hf", "Hf", "Hf", "Hf", "Hf", "Hf", "Hf", "Hf", "Hf", "Hf", "Hf", "Hf"], "cartesian_positions_angstrom": [[-0.638, 1.232, -14.662], [-1.334, 12.768, -14.669], [-4.231, 7.024, -14.75], [-2.427, 4.135, -14.677], [-2.779, 9.892, -14.665], [-6.048, 9.901, -14.622], [0.483, 9.887, -14.644], [-3.153, 15.662, -14.64], [-0.973, 7.011, -14.655], [0.823, 4.126, -14.555], [-4.59, 12.754, -14.525], [2.263, 6.988, -14.514], [0.867, 2.175, -13.426], [-4.524, 10.804, -13.358], [-2.721, 7.947, -13.363], [-5.985, 8.012, -13.349], [-4.172, 5.026, -13.355], [1.959, 10.863, -13.301], [-1.245, 10.814, -13.307], [-0.902, 5.03, -13.296], [-3.108, 13.662, -13.243], [2.327, 5.028, -13.18], [3.711, 7.9, -13.254], [0.595, 7.896, -13.212], [-4.365, 6.94, -12.791], [-0.76, 1.186, -12.655], [0.393, 9.822, -12.643], [-2.838, 9.802, -12.573], [-3.218, 15.627, -12.61], [-1.112, 6.94, -12.644], [-2.556, 4.1, -12.554], [0.713, 3.988, -12.478], [-1.438, 12.692, -12.552], [-4.731, 12.627, -12.407], [-6.18, 9.882, -12.468], [2.166, 6.892, -12.369], [-1.157, 8.849, -12.177], [-7.83, 8.846, -12.148], [-4.485, 8.828, -12.053], [-3.02, 11.679, -12.004], [-0.952, 3.056, -11.954], [-2.779, 6.037, -12.054], [-5.881, 6.011, -12.016], [-4.705, 14.636, -11.802], [0.426, 5.978, -11.845], [0.198, 11.699, -11.848], [0.902, 2.189, -11.53], [-4.901, 10.943, -11.392], [2.07, 8.906, -10.268], [2.184, 4.797, -10.01], [-2.318, 8.501, -9.975], [-6.525, 8.34, -9.961], [-2.179, 4.456, -9.759], [-2.052, 12.896, -9.756], [-0.118, 8.728, -8.504], [-0.002, 4.355, -8.399], [-4.275, 12.948, -8.434], [-8.654, 8.691, -8.461], [-4.398, 8.548, -8.395], [-4.279, 4.397, -8.247], [0.012, 2.177, -6.904], [0.02, 6.557, -6.917], [0.005, 10.794, -6.86], [-4.33, 6.519, -6.759], [-4.362, 10.778, -6.92], [-4.35, 15.149, -6.915], [-6.486, 6.486, -5.35], [-6.486, 10.809, -5.35], [2.162, 6.486, -5.35], [-2.162, 2.162, -5.35], [-2.162, 6.486, -5.35], [-2.162, 10.809, -5.35], [-6.486, 8.647, -3.822], [-6.486, 12.971, -3.822], [2.162, 8.647, -3.822], [-2.162, 4.324, -3.822], [-2.162, 8.647, -3.822], [-2.162, 12.971, -3.822], [-4.324, 4.324, -2.293], [-4.324, 8.647, -2.293], [-4.324, 12.971, -2.293], [4.324, 8.647, -2.293], [0.0, 4.324, -2.293], [0.0, 8.647, -2.293], [-4.324, 6.486, -0.764], [-4.324, 10.809, -0.764], [-4.324, 15.133, -0.764], [0.0, 2.162, -0.764], [0.0, 6.486, -0.764], [0.0, 10.809, -0.764], [-2.162, 2.162, 0.764], [-2.162, 6.486, 0.764], [-2.162, 10.809, 0.764], [-6.486, 6.486, 0.764], [-6.486, 10.809, 0.764], [2.162, 6.486, 0.764], [-2.162, 4.324, 2.293], [-2.162, 8.647, 2.293], [-2.162, 12.971, 2.293], [-6.486, 8.647, 2.293], [-6.486, 12.971, 2.293], [2.162, 8.647, 2.293], [4.324, 8.647, 3.822], [0.0, 4.324, 3.822], [0.0, 8.647, 3.822], [0.0, 12.971, 3.822], [-4.324, 8.647, 3.822], [-4.324, 12.971, 3.822], [0.0, 2.162, 5.35], [0.0, 6.486, 5.35], [0.0, 10.809, 5.35], [-4.324, 6.486, 5.35], [-4.324, 10.809, 5.35], [-4.324, 15.133, 5.35], [-6.5, 6.452, 6.901], [-6.493, 10.808, 6.85], [2.17, 6.484, 6.923], [2.169, 10.768, 6.845], [-2.159, 6.56, 6.856], [-2.164, 10.798, 6.851], [-2.124, 4.338, 8.254], [-6.523, 8.667, 8.378], [-2.211, 12.893, 8.418], [-6.459, 12.907, 8.433], [-2.112, 8.696, 8.439], [2.172, 8.682, 8.449], [-4.244, 4.324, 9.732], [-4.339, 8.53, 9.804], [-0.046, 4.382, 9.838], [-8.62, 8.709, 10.006], [-4.332, 12.806, 10.046], [0.038, 8.759, 10.048], [-4.472, 6.401, 11.189], [0.111, 6.484, 11.389], [-4.426, 15.051, 11.396], [-0.234, 2.298, 11.447], [0.008, 11.049, 11.535], [-4.395, 10.431, 11.862], [2.116, 8.527, 12.976], [-6.287, 13.197, 13.177], [-2.948, 13.254, 13.309], [-2.641, 7.562, 13.33], [-5.938, 7.6, 13.356], [-0.9, 4.613, 13.392], [-4.102, 4.622, 13.437], [-1.265, 10.316, 13.662], [2.026, 10.433, 13.63], [-7.625, 10.318, 13.639], [2.203, 6.58, 13.678], [-4.77, 16.266, 13.621], [0.503, 7.568, 13.706], [-4.262, 6.535, 13.99], [0.789, 3.602, 14.042], [-1.368, 12.264, 14.082], [-2.473, 3.673, 14.128], [-3.169, 15.221, 14.027], [-1.07, 6.528, 14.058], [-4.602, 12.339, 14.038], [-0.656, 0.8, 14.134], [0.438, 9.424, 14.133], [-2.821, 9.368, 14.169], [-6.009, 9.415, 14.165], [0.651, 5.563, 14.645], [-4.866, 14.24, 14.646], [-1.558, 14.183, 14.745], [-3.027, 11.3, 14.751], [-2.679, 5.56, 14.794], [-6.196, 11.334, 14.751], [-4.43, 8.375, 14.806], [-0.828, 2.69, 14.82], [0.242, 11.314, 14.835], [-1.206, 8.402, 14.852], [-7.658, 8.43, 14.856], [2.049, 8.386, 14.897], [2.059, 6.473, 16.032], [-2.602, 3.566, 16.145], [0.64, 3.575, 16.089], [-4.765, 12.223, 16.06], [-1.517, 12.204, 16.12], [-3.349, 15.11, 16.089], [-4.415, 6.438, 16.141], [0.282, 9.328, 16.168], [-1.178, 6.45, 16.143], [-2.975, 9.319, 16.169], [3.535, 9.326, 16.167], [-6.176, 9.337, 16.167], [1.922, 8.328, 16.853], [0.464, 5.471, 16.799], [-0.968, 2.586, 16.884], [0.11, 11.223, 16.892], [-1.319, 8.332, 16.879], [-2.799, 5.455, 16.865], [-1.72, 14.095, 16.828], [-3.154, 11.236, 16.841], [-4.585, 8.316, 16.882], [-7.812, 8.334, 16.87], [-4.99, 14.122, 16.757], [-6.384, 11.238, 16.844], [3.532, 7.335, 17.532], [2.074, 4.476, 17.515], [0.652, 1.58, 17.578], [1.73, 10.226, 17.594], [0.288, 7.338, 17.559], [-1.16, 4.476, 17.568], [-0.101, 13.115, 17.579], [-1.532, 10.233, 17.572], [-2.957, 7.337, 17.58], [-6.211, 7.323, 17.576], [-3.359, 13.126, 17.524], [-4.769, 10.227, 17.563], [1.727, 8.249, 18.915], [0.278, 5.36, 18.862], [-1.145, 2.473, 18.922], [-0.067, 11.127, 18.925], [-1.518, 8.242, 18.921], [-2.948, 5.352, 18.913], [-1.868, 13.999, 18.881], [-3.314, 11.123, 18.878], [-4.754, 8.233, 18.914], [-7.987, 8.233, 18.912], [-5.116, 14.002, 18.831], [-6.555, 11.118, 18.883], [3.345, 7.234, 19.579], [1.898, 4.36, 19.567], [0.478, 1.479, 19.628], [1.554, 10.137, 19.646], [0.099, 7.24, 19.605], [-1.333, 4.359, 19.632], [-0.242, 13.015, 19.635], [-1.696, 10.134, 19.614], [-3.133, 7.235, 19.621], [-6.369, 7.236, 19.613], [-3.501, 13.008, 19.57], [-4.939, 10.126, 19.603], [-3.675, 14.893, 20.288], [-5.118, 12.024, 20.278], [-6.549, 9.122, 20.32], [3.174, 9.124, 20.328], [1.725, 6.244, 20.285], [0.289, 3.367, 20.334], [-2.958, 3.372, 20.386], [-0.081, 9.138, 20.318], [-1.516, 6.248, 20.337], [-4.755, 6.246, 20.354], [-1.876, 12.024, 20.323], [-3.313, 9.131, 20.322], [3.183, 7.153, 21.631], [1.733, 4.267, 21.617], [0.304, 1.375, 21.676], [1.386, 10.047, 21.695], [-0.09, 7.158, 21.658], [-1.498, 4.246, 21.688], [-0.387, 12.897, 21.697], [-1.849, 10.038, 21.656], [-3.288, 7.145, 21.665], [-6.503, 7.138, 21.662], [-3.642, 12.912, 21.624], [-5.098, 10.02, 21.648], [-3.828, 14.816, 22.312], [-5.282, 11.909, 22.315], [-6.722, 9.032, 22.366], [2.987, 9.034, 22.392], [1.533, 6.165, 22.323], [0.122, 3.26, 22.399], [1.224, 11.914, 22.465], [-0.238, 9.05, 22.372], [-1.695, 6.123, 22.39], [-4.877, 6.132, 22.405], [-2.032, 11.912, 22.37], [-3.468, 9.045, 22.352]]}}, {"contact_face": "(112)", "contact_strains_percent": [-1.2, -1.4], "area_angstrom2": 93.5, "formula": "H96Hf48Te40Zn35", "electron_barrier_eV": 1.11, "hole_barrier_eV": 0.85, "interface_energy_J_per_m2": 0.87, "k_mesh": [4, 4, 1], "largest_force_eV_per_angstrom": 0.103, "relaxation_settled": true, "thickest_mixed_layer_angstrom": 0.0, "contact_atoms": 144, "contact_atoms_over_3.6_angstrom_from_the_semiconductors": 108, "structure_from_the_learned_potential": {"lattice_angstrom": [[4.324, 8.647, 0.0], [-8.647, 4.324, 0.0], [0.04, -3.595, 37.688]], "species": ["H", "H", "H", "H", "Hf", "H", "H", "H", "Hf", "Hf", "H", "Hf", "Hf", "H", "Hf", "H", "H", "H", "H", "H", "Hf", "Hf", "H", "H", "H", "H", "H", "H", "H", "H", "Hf", "Hf", "H", "H", "Hf", "Hf", "Te", "Te", "Te", "Te", "Te", "Zn", "Zn", "Zn", "Zn", "Zn", "Te", "Te", "Te", "Te", "Te", "Zn", "Zn", "Zn", "Zn", "Zn", "Te", "Te", "Te", "Te", "Te", "Zn", "Zn", "Zn", "Zn", "Zn", "Te", "Te", "Te", "Te", "Te", "Zn", "Zn", "Zn", "Zn", "Zn", "Te", "Te", "Te", "Te", "Te", "Zn", "Zn", "Zn", "Zn", "Zn", "Te", "Te", "Te", "Te", "Te", "Zn", "Zn", "Zn", "Zn", "Zn", "Te", "Te", "Te", "Te", "Te", "Zn", "Zn", "Zn", "Zn", "Zn", "Te", "Te", "Te", "Te", "Te", "Hf", "H", "H", "Hf", "H", "H", "H", "H", "H", "H", "H", "Hf", "Hf", "H", "Hf", "Hf", "H", "H", "Hf", "H", "H", "H", "Hf", "Hf", "H", "Hf", "Hf", "Hf", "H", "H", "H", "H", "H", "H", "H", "H", "H", "H", "H", "H", "H", "H", "Hf", "Hf", "Hf", "Hf", "Hf", "Hf", "H", "H", "H", "H", "H", "H", "H", "H", "H", "H", "H", "H", "Hf", "Hf", "Hf", "Hf", "Hf", "Hf", "H", "H", "H", "H", "H", "H", "H", "H", "H", "H", "H", "H", "Hf", "Hf", "Hf", "Hf", "Hf", "Hf", "H", "H", "H", "H", "H", "H", "H", "H", "H", "H", "H", "H", "Hf", "Hf", "Hf", "Hf", "Hf", "Hf", "H", "H", "H", "H", "H", "H"], "cartesian_positions_angstrom": [[1.762, 5.177, -14.025], [-4.02, 4.428, -14.022], [-4.694, 8.408, -14.02], [-1.82, 3.34, -14.02], [-0.03, 4.26, -13.992], [-0.431, 6.247, -13.924], [-6.172, 5.543, -13.921], [0.382, 2.27, -13.925], [-4.357, 6.419, -13.944], [-5.8, 3.502, -13.907], [-1.07, 10.188, -13.865], [-2.913, 9.341, -13.903], [1.38, 7.146, -13.9], [-3.312, 11.307, -13.864], [-1.429, 1.365, -13.898], [3.221, 8.034, -13.858], [-2.541, 7.305, -13.906], [1.042, 9.133, -13.849], [-6.971, 4.216, -12.556], [-1.687, 8.728, -12.548], [-5.749, 9.079, -12.485], [-2.897, 3.898, -12.479], [-1.103, 4.803, -12.426], [1.092, 3.824, -12.428], [-5.313, 7.076, -12.317], [-3.341, 5.872, -12.312], [-2.496, 1.971, -12.26], [2.476, 6.663, -12.248], [-0.315, 1.012, -12.216], [0.306, 7.612, -12.212], [-7.117, 6.195, -12.238], [-1.522, 6.777, -12.229], [-4.693, 2.998, -12.166], [-3.967, 9.952, -12.148], [-4.362, 11.989, -12.143], [0.034, 9.634, -12.141], [2.171, 8.671, -10.062], [-6.762, 4.326, -9.975], [-1.881, 8.654, -9.973], [-6.474, 8.353, -9.874], [-2.17, 4.63, -9.872], [-4.433, 4.336, -8.465], [-4.216, 8.634, -8.464], [0.003, 4.325, -8.376], [0.14, 8.541, -8.339], [4.199, 8.754, -8.328], [0.014, 10.812, -6.945], [-4.323, 6.485, -6.906], [-4.337, 10.808, -6.944], [-0.02, 2.213, -6.832], [0.021, 6.44, -6.834], [2.162, 6.486, -5.35], [-2.162, 2.162, -5.35], [-2.162, 6.486, -5.35], [-2.162, 10.809, -5.35], [-6.486, 6.486, -5.35], [2.162, 8.647, -3.822], [-2.162, 4.324, -3.822], [-2.162, 8.647, -3.822], [-6.486, 4.324, -3.822], [-6.486, 8.647, -3.822], [-4.324, 8.647, -2.293], [0.0, 0.0, -2.293], [0.0, 4.324, -2.293], [0.0, 8.647, -2.293], [-4.324, 4.324, -2.293], [-4.324, 10.809, -0.764], [0.0, 2.162, -0.764], [0.0, 6.486, -0.764], [0.0, 10.809, -0.764], [-4.324, 6.486, -0.764], [-2.162, 6.486, 0.764], [-2.162, 10.809, 0.764], [-6.486, 6.486, 0.764], [2.162, 6.486, 0.764], [-2.162, 2.162, 0.764], [-2.162, 8.647, 2.293], [-6.486, 4.324, 2.293], [-6.486, 8.647, 2.293], [2.162, 8.647, 2.293], [-2.162, 4.324, 2.293], [0.0, 4.324, 3.822], [0.0, 8.647, 3.822], [-4.324, 4.324, 3.822], [-4.324, 8.647, 3.822], [-8.647, 4.324, 3.822], [0.0, 6.486, 5.35], [0.0, 10.809, 5.35], [-4.324, 6.486, 5.35], [-4.324, 10.809, 5.35], [0.0, 2.162, 5.35], [-6.494, 6.531, 6.882], [2.165, 6.431, 6.871], [-2.155, 2.202, 6.85], [-2.164, 6.503, 6.867], [-2.165, 10.763, 6.865], [2.153, 8.651, 8.3], [-6.501, 4.312, 8.321], [-2.143, 4.352, 8.411], [-2.159, 8.623, 8.462], [2.142, 4.329, 8.53], [-4.366, 4.354, 9.82], [-4.35, 12.933, 9.77], [0.092, 8.586, 9.883], [-4.291, 8.56, 10.019], [-0.079, 4.47, 10.043], [-0.011, 10.808, 11.257], [-0.084, 2.07, 11.383], [-4.44, 6.333, 11.493], [-4.354, 10.924, 11.463], [0.148, 6.629, 11.631], [2.474, 5.904, 13.662], [-5.682, 8.27, 13.682], [2.207, 7.921, 13.713], [4.053, 8.715, 13.705], [-7.058, 5.257, 13.763], [-5.02, 4.186, 13.791], [0.162, 8.908, 13.793], [0.739, 4.874, 13.783], [-2.056, 9.906, 13.796], [-2.8, 3.206, 13.851], [-1.417, 5.905, 13.854], [1.197, 2.904, 13.842], [-1.613, 7.882, 13.864], [-3.451, 7.188, 13.89], [-3.256, 5.182, 13.899], [-0.272, 10.856, 13.968], [-0.57, 2.035, 14.032], [-4.423, 11.117, 14.087], [-6.033, 4.831, 15.436], [-5.005, 9.731, 15.4], [1.568, 6.442, 15.412], [-7.845, 3.947, 15.406], [-4.577, 7.782, 15.435], [1.243, 8.434, 15.443], [-1.282, 0.668, 15.419], [-3.141, 10.57, 15.443], [-0.258, 5.514, 15.472], [-1.687, 2.671, 15.486], [0.148, 3.538, 15.459], [-2.739, 8.605, 15.465], [-0.574, 7.523, 15.488], [-6.358, 6.829, 15.485], [-4.23, 5.767, 15.501], [-2.075, 4.647, 15.518], [-5.675, 2.848, 15.522], [-3.468, 1.762, 15.537], [-4.905, 4.416, 17.125], [-0.562, 2.247, 17.131], [-2.013, 10.169, 17.128], [2.325, 8.01, 17.115], [-3.469, 7.305, 17.116], [0.87, 5.134, 17.133], [-4.524, 2.411, 17.177], [-0.188, 0.253, 17.117], [-1.632, 8.178, 17.148], [2.682, 6.017, 17.115], [-3.089, 5.307, 17.169], [1.25, 3.14, 17.154], [-7.019, 5.481, 17.116], [-2.71, 3.319, 17.154], [-4.142, 11.239, 17.1], [0.197, 9.064, 17.122], [-5.583, 8.361, 17.121], [-1.254, 6.191, 17.141], [-3.385, 1.983, 18.789], [-7.719, 4.155, 18.762], [-0.511, 7.756, 18.793], [-4.846, 9.924, 18.774], [-1.951, 4.877, 18.8], [-6.281, 7.047, 18.792], [1.308, 8.642, 18.768], [-3.031, 10.814, 18.769], [-0.137, 5.771, 18.799], [-4.467, 7.937, 18.79], [-1.578, 2.886, 18.786], [-5.909, 5.058, 18.77], [-5.546, 3.068, 18.787], [-1.201, 0.896, 18.764], [-2.651, 8.825, 18.791], [1.685, 6.655, 18.781], [-4.093, 5.953, 18.802], [0.235, 3.783, 18.794], [2.436, 8.208, 20.41], [-1.906, 10.382, 20.422], [0.979, 5.346, 20.462], [-3.355, 7.51, 20.454], [-0.462, 2.458, 20.433], [-4.773, 4.619, 20.41], [2.799, 6.224, 20.442], [-1.538, 8.392, 20.444], [1.348, 3.361, 20.448], [-2.964, 5.518, 20.45], [-0.086, 0.468, 20.408], [-4.414, 2.63, 20.424], [0.276, 9.287, 20.41], [-4.036, 11.45, 20.424], [-1.144, 6.404, 20.464], [-5.475, 8.566, 20.455], [-2.598, 3.527, 20.433], [-6.93, 5.701, 20.409], [-4.73, 10.131, 22.106], [-0.414, 7.954, 22.095], [-6.193, 7.262, 22.097], [-1.862, 5.083, 22.123], [-7.606, 4.359, 22.049], [-3.303, 2.185, 22.067], [-4.367, 8.144, 22.123], [-0.03, 5.97, 22.127], [-5.795, 5.273, 22.02], [-1.49, 3.093, 22.075], [-2.909, 11.022, 22.065], [1.401, 8.842, 22.024], [1.796, 6.847, 22.109], [-2.537, 9.028, 22.117], [0.329, 3.98, 22.113], [-3.98, 6.157, 22.093], [-1.113, 1.1, 22.049], [-5.424, 3.274, 22.071]]}, "structure_relaxed_in_r2scan": {"lattice_angstrom": [[4.324, 8.647, 0.0], [-8.647, 4.324, 0.0], [0.108, -3.465, 37.807]], "species": ["H", "H", "H", "H", "Hf", "H", "H", "H", "Hf", "Hf", "H", "Hf", "Hf", "H", "Hf", "H", "H", "H", "H", "H", "Hf", "Hf", "H", "H", "H", "H", "H", "H", "H", "H", "Hf", "Hf", "H", "H", "Hf", "Hf", "Te", "Te", "Te", "Te", "Te", "Zn", "Zn", "Zn", "Zn", "Zn", "Te", "Te", "Te", "Te", "Te", "Zn", "Zn", "Zn", "Zn", "Zn", "Te", "Te", "Te", "Te", "Te", "Zn", "Zn", "Zn", "Zn", "Zn", "Te", "Te", "Te", "Te", "Te", "Zn", "Zn", "Zn", "Zn", "Zn", "Te", "Te", "Te", "Te", "Te", "Zn", "Zn", "Zn", "Zn", "Zn", "Te", "Te", "Te", "Te", "Te", "Zn", "Zn", "Zn", "Zn", "Zn", "Te", "Te", "Te", "Te", "Te", "Zn", "Zn", "Zn", "Zn", "Zn", "Te", "Te", "Te", "Te", "Te", "Hf", "H", "H", "Hf", "H", "H", "H", "H", "H", "H", "H", "Hf", "Hf", "H", "Hf", "Hf", "H", "H", "Hf", "H", "H", "H", "Hf", "Hf", "H", "Hf", "Hf", "Hf", "H", "H", "H", "H", "H", "H", "H", "H", "H", "H", "H", "H", "H", "H", "Hf", "Hf", "Hf", "Hf", "Hf", "Hf", "H", "H", "H", "H", "H", "H", "H", "H", "H", "H", "H", "H", "Hf", "Hf", "Hf", "Hf", "Hf", "Hf", "H", "H", "H", "H", "H", "H", "H", "H", "H", "H", "H", "H", "Hf", "Hf", "Hf", "Hf", "Hf", "Hf", "H", "H", "H", "H", "H", "H", "H", "H", "H", "H", "H", "H", "Hf", "Hf", "Hf", "Hf", "Hf", "Hf", "H", "H", "H", "H", "H", "H"], "cartesian_positions_angstrom": [[1.771, 5.182, -14.068], [-4.007, 4.437, -14.052], [-4.698, 8.416, -14.056], [-1.82, 3.349, -14.062], [-0.014, 4.281, -13.977], [-0.445, 6.263, -13.961], [-6.186, 5.558, -13.959], [0.398, 2.261, -13.947], [-4.353, 6.441, -13.931], [-5.786, 3.537, -13.905], [-1.066, 10.196, -13.92], [-2.901, 9.351, -13.921], [1.38, 7.175, -13.926], [-3.311, 11.318, -13.912], [-1.426, 1.384, -13.908], [3.23, 8.047, -13.924], [-2.522, 7.296, -13.954], [1.023, 9.139, -13.92], [-6.955, 4.213, -12.564], [-1.703, 8.725, -12.576], [-5.768, 9.06, -12.513], [-2.872, 3.924, -12.507], [-1.096, 4.84, -12.448], [1.101, 3.782, -12.453], [-5.332, 7.068, -12.356], [-3.322, 5.896, -12.357], [-2.528, 1.974, -12.337], [2.503, 6.668, -12.339], [-0.321, 0.993, -12.274], [0.314, 7.64, -12.285], [-7.107, 6.164, -12.209], [-1.532, 6.802, -12.214], [-4.673, 3.012, -12.223], [-3.975, 9.948, -12.222], [-4.351, 11.982, -12.22], [0.016, 9.638, -12.226], [2.164, 8.643, -10.04], [-6.794, 4.281, -9.956], [-1.859, 8.688, -9.963], [-6.448, 8.322, -9.875], [-2.2, 4.648, -9.871], [-4.46, 4.336, -8.454], [-4.194, 8.637, -8.455], [0.002, 4.325, -8.409], [0.158, 8.534, -8.332], [4.16, 8.764, -8.326], [0.01, 10.807, -6.92], [-4.324, 6.486, -6.887], [-4.334, 10.812, -6.918], [-0.021, 2.225, -6.823], [0.022, 6.426, -6.825], [2.162, 6.486, -5.35], [-2.162, 2.162, -5.35], [-2.162, 6.486, -5.35], [-2.162, 10.809, -5.35], [-6.486, 6.486, -5.35], [2.162, 8.647, -3.822], [-2.162, 4.324, -3.822], [-2.162, 8.647, -3.822], [-6.486, 4.324, -3.822], [-6.486, 8.647, -3.822], [-4.324, 8.647, -2.293], [0.0, 0.0, -2.293], [0.0, 4.324, -2.293], [0.0, 8.647, -2.293], [-4.324, 4.324, -2.293], [-4.324, 10.809, -0.764], [0.0, 2.162, -0.764], [0.0, 6.486, -0.764], [0.0, 10.809, -0.764], [-4.324, 6.486, -0.764], [-2.162, 6.486, 0.764], [-2.162, 10.809, 0.764], [-6.486, 6.486, 0.764], [2.162, 6.486, 0.764], [-2.162, 2.162, 0.764], [-2.162, 8.647, 2.293], [-6.486, 4.324, 2.293], [-6.486, 8.647, 2.293], [2.162, 8.647, 2.293], [-2.162, 4.324, 2.293], [0.0, 4.324, 3.822], [0.0, 8.647, 3.822], [-4.324, 4.324, 3.822], [-4.324, 8.647, 3.822], [-8.647, 4.324, 3.822], [0.0, 6.486, 5.35], [0.0, 10.809, 5.35], [-4.324, 6.486, 5.35], [-4.324, 10.809, 5.35], [0.0, 2.162, 5.35], [-6.494, 6.531, 6.883], [2.171, 6.429, 6.877], [-2.155, 2.186, 6.833], [-2.165, 6.502, 6.864], [-2.159, 10.778, 6.867], [2.17, 8.656, 8.282], [-6.464, 4.325, 8.319], [-2.099, 4.33, 8.354], [-2.14, 8.631, 8.423], [2.169, 4.324, 8.509], [-4.285, 4.364, 9.794], [-4.329, 12.918, 9.753], [0.105, 8.567, 9.876], [-4.264, 8.598, 9.996], [-0.058, 4.5, 10.02], [-0.038, 10.809, 11.208], [0.027, 2.082, 11.365], [-4.182, 6.36, 11.455], [-4.356, 10.924, 11.449], [0.174, 6.609, 11.604], [2.45, 5.874, 13.689], [-5.752, 8.201, 13.709], [2.182, 7.879, 13.734], [4.033, 8.678, 13.685], [-7.111, 5.231, 13.789], [-5.06, 4.134, 13.786], [0.084, 8.847, 13.788], [0.73, 4.832, 13.811], [-2.104, 9.86, 13.775], [-2.847, 3.132, 13.848], [-1.468, 5.874, 13.866], [1.117, 2.868, 13.899], [-1.682, 7.839, 13.815], [-3.501, 7.095, 13.957], [-3.312, 5.103, 13.93], [-0.314, 10.8, 13.938], [-0.642, 1.978, 14.0], [-4.441, 11.094, 14.067], [-6.103, 4.745, 15.413], [-5.043, 9.668, 15.407], [1.537, 6.377, 15.427], [-7.916, 3.879, 15.419], [-4.64, 7.706, 15.396], [1.188, 8.354, 15.396], [-1.323, 0.592, 15.429], [-3.195, 10.492, 15.395], [-0.311, 5.444, 15.433], [-1.747, 2.582, 15.448], [0.089, 3.48, 15.504], [-2.773, 8.531, 15.45], [-0.657, 7.46, 15.463], [-6.422, 6.761, 15.5], [-4.279, 5.69, 15.525], [-2.128, 4.583, 15.512], [-5.721, 2.774, 15.512], [-3.528, 1.692, 15.526], [-4.96, 4.354, 17.146], [-0.616, 2.176, 17.145], [-2.072, 10.118, 17.141], [2.266, 7.946, 17.112], [-3.521, 7.249, 17.126], [0.817, 5.072, 17.14], [-4.571, 2.339, 17.174], [-0.236, 0.171, 17.132], [-1.68, 8.114, 17.14], [2.644, 5.954, 17.132], [-3.134, 5.239, 17.17], [1.199, 3.066, 17.168], [-7.058, 5.402, 17.135], [-2.739, 3.247, 17.169], [-4.176, 11.162, 17.107], [0.167, 8.996, 17.136], [-5.615, 8.292, 17.136], [-1.286, 6.124, 17.145], [-3.414, 1.968, 18.808], [-7.741, 4.136, 18.794], [-0.534, 7.744, 18.808], [-4.863, 9.909, 18.804], [-1.968, 4.861, 18.815], [-6.296, 7.028, 18.813], [1.292, 8.622, 18.808], [-3.046, 10.79, 18.814], [-0.153, 5.75, 18.827], [-4.481, 7.922, 18.821], [-1.6, 2.862, 18.817], [-5.922, 5.033, 18.811], [-5.551, 3.043, 18.812], [-1.213, 0.87, 18.796], [-2.66, 8.806, 18.807], [1.676, 6.635, 18.809], [-4.105, 5.934, 18.815], [0.221, 3.765, 18.82], [2.448, 8.269, 20.468], [-1.889, 10.441, 20.484], [0.998, 5.407, 20.503], [-3.332, 7.571, 20.5], [-0.443, 2.518, 20.482], [-4.755, 4.678, 20.463], [2.827, 6.286, 20.494], [-1.505, 8.455, 20.487], [1.379, 3.422, 20.483], [-2.934, 5.586, 20.476], [-0.054, 0.529, 20.462], [-4.389, 2.692, 20.473], [0.311, 9.339, 20.47], [-4.004, 11.502, 20.488], [-1.115, 6.462, 20.5], [-5.44, 8.62, 20.505], [-2.568, 3.581, 20.482], [-6.895, 5.75, 20.469], [-4.681, 10.244, 22.178], [-0.376, 8.077, 22.158], [-6.149, 7.38, 22.154], [-1.812, 5.204, 22.18], [-7.558, 4.476, 22.126], [-3.258, 2.31, 22.132], [-4.3, 8.259, 22.188], [0.022, 6.092, 22.173], [-5.73, 5.396, 22.092], [-1.431, 3.218, 22.145], [-2.846, 11.143, 22.156], [1.466, 8.97, 22.109], [1.86, 6.961, 22.169], [-2.472, 9.136, 22.185], [0.391, 4.094, 22.169], [-3.904, 6.258, 22.148], [-1.04, 1.208, 22.12], [-5.357, 3.381, 22.141]]}}, {"contact_face": "(101)", "contact_strains_percent": [4.6, 1.8], "area_angstrom2": 112.2, "formula": "H107Hf55Te48Zn42", "electron_barrier_eV": 0.45, "hole_barrier_eV": 1.51, "interface_energy_J_per_m2": 0.88, "rough_electron_barriers_at_the_semiconductors_upper_and_lower_faces_from_the_field_in_its_middle_eV": [0.52, 0.38], "k_mesh": [4, 2, 1], "largest_force_eV_per_angstrom": 0.106, "relaxation_settled": true, "thickest_mixed_layer_angstrom": 0.0, "contact_atoms": 162, "contact_atoms_over_3.6_angstrom_from_the_semiconductors": 105, "structure_from_the_learned_potential": {"lattice_angstrom": [[8.647, 0.0, 0.0], [0.0, 12.971, 0.0], [2.336, -4.69, 36.627]], "species": ["Hf", "Hf", "Hf", "Hf", "Hf", "Hf", "Hf", "Hf", "Hf", "Hf", "Hf", "H", "H", "H", "H", "H", "H", "H", "H", "H", "H", "H", "H", "H", "H", "H", "H", "H", "H", "H", "H", "H", "H", "Hf", "Hf", "Hf", "Hf", "Hf", "Hf", "Hf", "Hf", "Hf", "Hf", "Hf", "H", "H", "H", "H", "H", "H", "H", "H", "Te", "Te", "Te", "Te", "Te", "Te", "Zn", "Zn", "Zn", "Zn", "Zn", "Zn", "Te", "Te", "Te", "Te", "Te", "Te", "Zn", "Zn", "Zn", "Zn", "Zn", "Zn", "Te", "Te", "Te", "Te", "Te", "Te", "Zn", "Zn", "Zn", "Zn", "Zn", "Zn", "Te", "Te", "Te", "Te", "Te", "Te", "Zn", "Zn", "Zn", "Zn", "Zn", "Zn", "Te", "Te", "Te", "Te", "Te", "Te", "Zn", "Zn", "Zn", "Zn", "Zn", "Zn", "Te", "Te", "Te", "Te", "Te", "Te", "Zn", "Zn", "Zn", "Zn", "Zn", "Zn", "Te", "Te", "Te", "Te", "Te", "Te", "Zn", "Zn", "Zn", "Zn", "Zn", "Zn", "Te", "Te", "Te", "Te", "Te", "Te", "H", "H", "H", "H", "H", "H", "H", "H", "H", "H", "H", "Hf", "Hf", "Hf", "Hf", "Hf", "Hf", "Hf", "Hf", "Hf", "Hf", "Hf", "H", "H", "H", "H", "H", "H", "H", "H", "H", "H", "H", "H", "H", "H", "H", "H", "H", "H", "H", "H", "H", "H", "Hf", "Hf", "Hf", "Hf", "Hf", "Hf", "Hf", "Hf", "Hf", "Hf", "Hf", "H", "H", "H", "H", "H", "H", "H", "H", "H", "H", "H", "H", "H", "H", "H", "H", "H", "H", "H", "H", "H", "H", "Hf", "Hf", "Hf", "Hf", "Hf", "Hf", "Hf", "Hf", "Hf", "Hf", "Hf", "H", "H", "H", "H", "H", "H", "H", "H", "H", "H", "H", "H", "H", "H", "H", "H", "H", "H", "H", "H", "H", "H"], "cartesian_positions_angstrom": [[4.158, 5.87, -14.91], [6.476, 8.255, -14.925], [5.66, 11.787, -14.906], [0.205, 10.585, -14.922], [3.308, 9.432, -14.906], [0.946, 7.058, -14.914], [8.075, 1.176, -14.885], [2.535, 12.977, -14.866], [1.784, 3.534, -14.858], [4.909, 2.343, -14.844], [7.267, 4.714, -14.853], [2.892, 7.459, -14.368], [7.604, 12.18, -14.352], [5.232, 9.83, -14.293], [0.542, 5.104, -14.243], [6.84, 2.752, -14.219], [2.098, 11.017, -14.207], [6.059, 6.303, -14.208], [8.396, 8.645, -14.217], [4.456, 0.395, -14.178], [3.707, 3.932, -14.176], [1.318, 1.58, -14.173], [6.701, 8.269, -12.911], [5.833, 11.793, -12.857], [2.721, 0.006, -12.842], [2.019, 3.542, -12.843], [4.388, 5.91, -12.844], [1.145, 7.087, -12.851], [3.497, 9.46, -12.838], [0.4, 10.591, -12.849], [8.215, 1.177, -12.81], [7.45, 4.71, -12.784], [5.09, 2.334, -12.766], [3.094, 7.456, -12.422], [7.784, 12.154, -12.4], [5.467, 9.844, -12.302], [0.795, 5.133, -12.25], [6.993, 2.695, -12.211], [4.597, 0.361, -12.169], [8.583, 8.661, -12.19], [3.932, 3.986, -12.157], [6.289, 6.36, -12.155], [2.284, 11.009, -12.144], [1.531, 1.618, -12.117], [0.936, 12.583, -11.881], [4.904, 7.882, -11.868], [2.648, 5.677, -11.731], [7.326, 10.35, -11.737], [0.187, 3.134, -11.713], [3.474, 2.004, -11.649], [8.213, 6.616, -11.545], [4.225, 11.296, -11.552], [2.126, 8.872, -10.077], [6.69, 0.546, -10.058], [6.19, 4.41, -10.022], [6.486, 8.409, -9.882], [1.956, 3.754, -9.852], [2.392, 12.865, -9.839], [0.013, 8.657, -8.416], [4.57, 0.072, -8.406], [0.155, 0.038, -8.361], [8.414, 4.317, -8.389], [4.107, 4.276, -8.37], [4.284, 8.662, -8.356], [4.346, 2.162, -6.862], [4.275, 6.466, -6.931], [4.369, 10.849, -6.94], [-0.021, 2.175, -6.868], [0.006, 6.484, -6.942], [8.647, 10.817, -6.937], [6.486, 10.809, -5.35], [6.486, 2.162, -5.35], [6.486, 6.486, -5.35], [2.162, 10.809, -5.35], [2.162, 2.162, -5.35], [2.162, 6.486, -5.35], [6.486, 12.971, -3.822], [6.486, 4.324, -3.822], [6.486, 8.647, -3.822], [2.162, 12.971, -3.822], [2.162, 4.324, -3.822], [2.162, 8.647, -3.822], [0.0, 8.647, -2.293], [0.0, 0.0, -2.293], [0.0, 4.324, -2.293], [4.324, 8.647, -2.293], [4.324, 0.0, -2.293], [4.324, 4.324, -2.293], [0.0, 10.809, -0.764], [0.0, 2.162, -0.764], [0.0, 6.486, -0.764], [4.324, 10.809, -0.764], [4.324, 2.162, -0.764], [4.324, 6.486, -0.764], [2.162, 6.486, 0.764], [2.162, 10.809, 0.764], [2.162, 2.162, 0.764], [6.486, 6.486, 0.764], [6.486, 10.809, 0.764], [6.486, 2.162, 0.764], [2.162, 8.647, 2.293], [2.162, 12.971, 2.293], [2.162, 4.324, 2.293], [6.486, 8.647, 2.293], [6.486, 12.971, 2.293], [6.486, 4.324, 2.293], [4.324, 4.324, 3.822], [4.324, 8.647, 3.822], [4.324, 0.0, 3.822], [8.647, 4.324, 3.822], [8.647, 8.647, 3.822], [8.647, 0.0, 3.822], [4.324, 6.486, 5.35], [4.324, 10.809, 5.35], [4.324, 2.162, 5.35], [8.647, 6.486, 5.35], [8.647, 10.809, 5.35], [8.647, 2.162, 5.35], [6.494, 2.164, 6.845], [6.482, 6.503, 6.854], [6.482, 10.804, 6.868], [2.154, 2.135, 6.841], [2.166, 6.484, 6.853], [2.164, 10.826, 6.825], [2.195, 8.683, 8.37], [2.157, 4.292, 8.386], [2.151, 12.953, 8.409], [6.542, 0.019, 8.417], [6.542, 4.326, 8.409], [6.376, 8.64, 8.444], [8.642, 8.657, 9.724], [4.361, 4.233, 9.798], [4.338, 0.021, 9.834], [0.03, 4.393, 9.946], [0.032, 12.947, 9.956], [4.242, 8.681, 10.041], [0.012, 6.629, 11.338], [4.43, 2.155, 11.386], [8.437, 10.727, 11.432], [3.838, 6.322, 11.421], [4.384, 10.918, 11.488], [0.453, 2.125, 11.594], [6.701, 4.62, 12.675], [5.812, 8.85, 12.704], [6.853, 12.617, 13.143], [2.31, 7.972, 13.213], [3.031, 4.224, 13.204], [1.503, 11.38, 13.396], [3.75, 0.592, 13.412], [7.852, 8.902, 13.43], [5.578, 6.618, 13.464], [6.161, 2.926, 13.461], [8.608, 5.353, 13.6], [1.857, 5.886, 13.626], [6.462, 10.517, 13.648], [2.527, 2.302, 13.704], [5.031, 4.673, 13.734], [0.13, 12.913, 13.747], [4.265, 8.228, 13.764], [1.061, 9.434, 13.887], [7.969, 3.489, 13.883], [5.614, 1.091, 13.902], [7.412, 7.022, 13.956], [3.287, 11.746, 14.014], [1.323, 3.868, 14.371], [3.015, 9.763, 14.436], [3.757, 6.282, 14.421], [7.597, 1.495, 14.425], [2.021, 0.38, 14.441], [5.266, 12.06, 14.455], [8.345, 10.98, 14.462], [0.678, 7.425, 14.466], [4.389, 2.691, 14.451], [6.146, 8.585, 14.579], [6.846, 5.058, 14.607], [1.949, 5.851, 15.726], [6.661, 10.556, 15.773], [2.678, 2.322, 15.766], [0.326, 12.93, 15.782], [5.07, 4.677, 15.777], [4.335, 8.204, 15.799], [1.172, 9.386, 15.877], [8.205, 3.506, 15.871], [5.837, 1.116, 15.887], [7.479, 7.03, 15.947], [3.503, 11.756, 15.969], [1.486, 3.913, 16.431], [3.848, 6.249, 16.443], [8.551, 10.968, 16.487], [7.759, 1.528, 16.475], [5.44, 12.123, 16.508], [4.578, 2.701, 16.476], [0.75, 7.419, 16.502], [3.093, 9.784, 16.513], [2.222, 0.375, 16.512], [6.231, 8.624, 16.533], [6.95, 5.072, 16.558], [1.831, 11.366, 17.13], [4.168, 0.744, 17.108], [2.66, 7.828, 17.088], [5.003, 10.186, 17.129], [7.343, 12.548, 17.105], [1.019, 1.976, 17.079], [3.391, 4.315, 17.056], [5.754, 6.671, 17.121], [8.157, 9.009, 17.124], [6.513, 3.1, 17.094], [0.258, 5.476, 17.085], [3.247, 9.819, 18.52], [5.606, 12.17, 18.518], [4.011, 6.268, 18.472], [6.392, 8.634, 18.547], [0.101, 10.98, 18.514], [2.44, 0.37, 18.52], [4.786, 2.718, 18.491], [7.152, 5.096, 18.55], [0.88, 7.451, 18.513], [7.938, 1.554, 18.487], [1.643, 3.921, 18.456], [2.006, 11.391, 19.138], [4.353, 0.769, 19.116], [2.8, 7.851, 19.104], [5.157, 10.218, 19.148], [7.521, 12.561, 19.124], [1.199, 1.962, 19.099], [3.557, 4.311, 19.079], [5.908, 6.678, 19.132], [8.303, 9.035, 19.137], [6.696, 3.123, 19.1], [0.424, 5.495, 19.099], [0.781, 0.004, 19.758], [3.114, 2.354, 19.711], [1.576, 9.434, 19.738], [3.923, 11.799, 19.755], [6.272, 1.172, 19.713], [-0.03, 3.544, 19.699], [2.338, 5.899, 19.7], [4.7, 8.266, 19.746], [7.076, 10.614, 19.768], [5.466, 4.709, 19.721], [7.839, 7.076, 19.724], [2.196, 11.419, 21.157], [4.55, 0.79, 21.124], [2.973, 7.868, 21.111], [5.336, 10.232, 21.163], [7.703, 12.56, 21.146], [1.377, 1.969, 21.118], [3.739, 4.313, 21.099], [6.084, 6.706, 21.143], [-0.175, 9.057, 21.15], [6.895, 3.156, 21.101], [0.6, 5.522, 21.101]]}, "structure_relaxed_in_r2scan": {"lattice_angstrom": [[8.647, 0.0, 0.0], [0.0, 12.971, 0.0], [2.487, -4.638, 36.652]], "species": ["Hf", "Hf", "Hf", "Hf", "Hf", "Hf", "Hf", "Hf", "Hf", "Hf", "Hf", "H", "H", "H", "H", "H", "H", "H", "H", "H", "H", "H", "H", "H", "H", "H", "H", "H", "H", "H", "H", "H", "H", "Hf", "Hf", "Hf", "Hf", "Hf", "Hf", "Hf", "Hf", "Hf", "Hf", "Hf", "H", "H", "H", "H", "H", "H", "H", "H", "Te", "Te", "Te", "Te", "Te", "Te", "Zn", "Zn", "Zn", "Zn", "Zn", "Zn", "Te", "Te", "Te", "Te", "Te", "Te", "Zn", "Zn", "Zn", "Zn", "Zn", "Zn", "Te", "Te", "Te", "Te", "Te", "Te", "Zn", "Zn", "Zn", "Zn", "Zn", "Zn", "Te", "Te", "Te", "Te", "Te", "Te", "Zn", "Zn", "Zn", "Zn", "Zn", "Zn", "Te", "Te", "Te", "Te", "Te", "Te", "Zn", "Zn", "Zn", "Zn", "Zn", "Zn", "Te", "Te", "Te", "Te", "Te", "Te", "Zn", "Zn", "Zn", "Zn", "Zn", "Zn", "Te", "Te", "Te", "Te", "Te", "Te", "Zn", "Zn", "Zn", "Zn", "Zn", "Zn", "Te", "Te", "Te", "Te", "Te", "Te", "H", "H", "H", "H", "H", "H", "H", "H", "H", "H", "H", "Hf", "Hf", "Hf", "Hf", "Hf", "Hf", "Hf", "Hf", "Hf", "Hf", "Hf", "H", "H", "H", "H", "H", "H", "H", "H", "H", "H", "H", "H", "H", "H", "H", "H", "H", "H", "H", "H", "H", "H", "Hf", "Hf", "Hf", "Hf", "Hf", "Hf", "Hf", "Hf", "Hf", "Hf", "Hf", "H", "H", "H", "H", "H", "H", "H", "H", "H", "H", "H", "H", "H", "H", "H", "H", "H", "H", "H", "H", "H", "H", "Hf", "Hf", "Hf", "Hf", "Hf", "Hf", "Hf", "Hf", "Hf", "Hf", "Hf", "H", "H", "H", "H", "H", "H", "H", "H", "H", "H", "H", "H", "H", "H", "H", "H", "H", "H", "H", "H", "H", "H"], "cartesian_positions_angstrom": [[4.12, 5.854, -14.927], [6.43, 8.226, -14.923], [5.647, 11.768, -14.936], [0.176, 10.572, -14.952], [3.278, 9.424, -14.908], [0.943, 7.042, -14.929], [8.035, 1.168, -14.889], [2.477, 12.951, -14.866], [1.753, 3.506, -14.877], [4.883, 2.33, -14.87], [7.229, 4.704, -14.843], [2.856, 7.468, -14.375], [7.562, 12.187, -14.371], [5.205, 9.829, -14.336], [0.511, 5.091, -14.293], [6.79, 2.741, -14.194], [2.074, 10.995, -14.206], [6.031, 6.27, -14.204], [8.386, 8.632, -14.243], [4.425, 0.377, -14.215], [3.692, 3.911, -14.191], [1.295, 1.57, -14.178], [6.731, 8.274, -12.913], [5.855, 11.808, -12.899], [2.714, 0.005, -12.846], [2.026, 3.529, -12.869], [4.402, 5.91, -12.872], [1.178, 7.109, -12.894], [3.497, 9.482, -12.857], [0.419, 10.603, -12.895], [8.213, 1.18, -12.838], [7.457, 4.695, -12.793], [5.078, 2.358, -12.784], [3.168, 7.468, -12.452], [7.832, 12.153, -12.442], [5.497, 9.845, -12.385], [0.835, 5.126, -12.353], [6.995, 2.701, -12.188], [4.595, 0.393, -12.23], [8.616, 8.723, -12.24], [3.948, 4.022, -12.183], [6.29, 6.362, -12.146], [2.275, 11.032, -12.125], [1.513, 1.607, -12.136], [0.908, 12.607, -11.78], [4.911, 7.893, -11.783], [2.66, 5.689, -11.769], [7.348, 10.342, -11.771], [0.182, 3.118, -11.655], [3.446, 2.012, -11.665], [8.245, 6.646, -11.591], [4.244, 11.326, -11.593], [2.173, 8.849, -10.098], [6.707, 0.538, -10.109], [6.278, 4.442, -9.994], [6.478, 8.467, -9.85], [1.953, 3.84, -9.814], [2.357, 12.874, -9.79], [0.026, 8.676, -8.463], [4.557, 0.102, -8.434], [0.103, 0.004, -8.38], [8.415, 4.32, -8.344], [4.129, 4.323, -8.436], [4.273, 8.653, -8.364], [4.349, 2.198, -6.858], [4.286, 6.47, -6.892], [4.371, 10.86, -6.918], [-0.022, 2.151, -6.84], [0.011, 6.512, -6.904], [8.651, 10.804, -6.895], [6.486, 10.809, -5.35], [6.486, 2.162, -5.35], [6.486, 6.486, -5.35], [2.162, 10.809, -5.35], [2.162, 2.162, -5.35], [2.162, 6.486, -5.35], [6.486, 12.971, -3.822], [6.486, 4.324, -3.822], [6.486, 8.647, -3.822], [2.162, 12.971, -3.822], [2.162, 4.324, -3.822], [2.162, 8.647, -3.822], [0.0, 8.647, -2.293], [0.0, 0.0, -2.293], [0.0, 4.324, -2.293], [4.324, 8.647, -2.293], [4.324, 0.0, -2.293], [4.324, 4.324, -2.293], [0.0, 10.809, -0.764], [0.0, 2.162, -0.764], [0.0, 6.486, -0.764], [4.324, 10.809, -0.764], [4.324, 2.162, -0.764], [4.324, 6.486, -0.764], [2.162, 6.486, 0.764], [2.162, 10.809, 0.764], [2.162, 2.162, 0.764], [6.486, 6.486, 0.764], [6.486, 10.809, 0.764], [6.486, 2.162, 0.764], [2.162, 8.647, 2.293], [2.162, 12.971, 2.293], [2.162, 4.324, 2.293], [6.486, 8.647, 2.293], [6.486, 12.971, 2.293], [6.486, 4.324, 2.293], [4.324, 4.324, 3.822], [4.324, 8.647, 3.822], [4.324, 0.0, 3.822], [8.647, 4.324, 3.822], [8.647, 8.647, 3.822], [8.647, 0.0, 3.822], [4.324, 6.486, 5.35], [4.324, 10.809, 5.35], [4.324, 2.162, 5.35], [8.647, 6.486, 5.35], [8.647, 10.809, 5.35], [8.647, 2.162, 5.35], [6.487, 2.131, 6.871], [6.48, 6.483, 6.871], [6.481, 10.802, 6.894], [2.152, 2.133, 6.871], [2.163, 6.453, 6.881], [2.159, 10.822, 6.844], [2.188, 8.666, 8.346], [2.129, 4.275, 8.4], [2.099, 12.94, 8.406], [6.508, -0.005, 8.433], [6.522, 4.302, 8.382], [6.362, 8.625, 8.412], [8.63, 8.625, 9.714], [4.359, 4.187, 9.824], [4.28, -0.063, 9.857], [-0.021, 4.342, 9.994], [-0.004, 12.922, 10.038], [4.23, 8.618, 10.054], [-0.018, 6.604, 11.32], [4.395, 2.079, 11.348], [8.406, 10.675, 11.393], [3.846, 6.299, 11.38], [4.315, 10.818, 11.554], [0.4, 2.124, 11.657], [6.679, 4.734, 12.75], [5.923, 8.744, 12.75], [6.843, 12.618, 13.16], [2.325, 7.998, 13.225], [3.024, 4.21, 13.199], [1.492, 11.383, 13.361], [3.743, 0.583, 13.398], [7.86, 8.908, 13.428], [5.559, 6.637, 13.463], [6.132, 2.96, 13.405], [8.608, 5.379, 13.614], [1.848, 5.89, 13.654], [6.445, 10.51, 13.653], [2.492, 2.26, 13.718], [4.991, 4.696, 13.791], [0.126, 12.882, 13.785], [4.306, 8.239, 13.762], [1.027, 9.437, 13.944], [7.898, 3.543, 13.928], [5.582, 1.125, 13.951], [7.393, 7.018, 13.932], [3.237, 11.762, 14.054], [1.303, 3.879, 14.394], [2.997, 9.762, 14.455], [3.728, 6.263, 14.438], [7.579, 1.515, 14.438], [2.006, 0.366, 14.478], [5.239, 12.064, 14.472], [8.336, 10.964, 14.477], [0.666, 7.434, 14.472], [4.366, 2.714, 14.459], [6.126, 8.614, 14.605], [6.807, 5.097, 14.648], [1.936, 5.854, 15.747], [6.647, 10.567, 15.785], [2.665, 2.327, 15.778], [0.319, 12.945, 15.805], [5.043, 4.682, 15.817], [4.313, 8.227, 15.801], [1.166, 9.385, 15.912], [8.196, 3.514, 15.884], [5.831, 1.121, 15.915], [7.459, 7.031, 15.936], [3.508, 11.74, 15.989], [1.463, 3.914, 16.454], [3.822, 6.257, 16.457], [8.554, 10.982, 16.499], [7.742, 1.542, 16.474], [5.413, 12.145, 16.524], [4.577, 2.722, 16.493], [0.707, 7.44, 16.496], [3.059, 9.789, 16.526], [2.222, 0.389, 16.55], [6.2, 8.636, 16.539], [6.928, 5.089, 16.577], [1.822, 11.387, 17.164], [4.16, 0.763, 17.136], [2.626, 7.827, 17.092], [4.976, 10.198, 17.137], [7.326, 12.555, 17.116], [1.007, 1.977, 17.1], [3.367, 4.31, 17.062], [5.733, 6.681, 17.134], [8.125, 9.023, 17.138], [6.502, 3.11, 17.117], [0.239, 5.479, 17.089], [3.27, 9.841, 18.533], [5.64, 12.185, 18.525], [4.043, 6.288, 18.478], [6.419, 8.644, 18.551], [0.137, 10.996, 18.52], [2.483, 0.386, 18.544], [4.837, 2.729, 18.496], [7.192, 5.11, 18.557], [0.914, 7.469, 18.504], [7.975, 1.568, 18.49], [1.69, 3.927, 18.471], [2.038, 11.414, 19.17], [4.396, 0.792, 19.14], [2.83, 7.875, 19.112], [5.181, 10.238, 19.163], [7.565, 12.584, 19.138], [1.241, 1.974, 19.124], [3.611, 4.324, 19.099], [5.942, 6.688, 19.154], [8.333, 9.054, 19.149], [6.75, 3.139, 19.121], [0.47, 5.514, 19.102], [0.828, 0.031, 19.789], [3.164, 2.373, 19.728], [1.608, 9.452, 19.755], [3.959, 11.825, 19.772], [6.316, 1.188, 19.722], [0.018, 3.568, 19.724], [2.38, 5.912, 19.696], [4.745, 8.283, 19.776], [7.108, 10.632, 19.775], [5.524, 4.72, 19.736], [7.876, 7.092, 19.727], [2.3, 11.462, 21.178], [4.666, 0.812, 21.13], [3.07, 7.917, 21.12], [5.45, 10.249, 21.184], [7.814, 12.602, 21.16], [1.503, 1.996, 21.146], [3.86, 4.355, 21.112], [6.203, 6.75, 21.16], [-0.062, 9.096, 21.151], [7.005, 3.193, 21.11], [0.717, 5.534, 21.097]]}}, {"contact_face": "(001)", "contact_strains_percent": [-1.4, -1.4], "area_angstrom2": 93.5, "formula": "H81Hf40Te47Zn40", "electron_barrier_eV": 0.9, "hole_barrier_eV": 1.05, "interface_energy_J_per_m2": 0.99, "rough_electron_barriers_at_the_semiconductors_upper_and_lower_faces_from_the_field_in_its_middle_eV": [0.84, 0.96], "k_mesh": [4, 4, 1], "largest_force_eV_per_angstrom": 0.091, "relaxation_settled": true, "thickest_mixed_layer_angstrom": 0.0, "contact_atoms": 121, "contact_atoms_over_3.6_angstrom_from_the_semiconductors": 77, "structure_from_the_learned_potential": {"lattice_angstrom": [[4.324, 8.647, 0.0], [-8.647, 4.324, 0.0], [1.367, -5.962, 39.391]], "species": ["Hf", "Hf", "Hf", "Hf", "Hf", "Hf", "Hf", "Hf", "H", "H", "H", "H", "H", "H", "H", "H", "H", "H", "H", "H", "H", "H", "Hf", "H", "H", "Hf", "Hf", "Hf", "H", "Te", "Te", "Te", "Te", "Te", "Te", "Zn", "Zn", "Zn", "Zn", "Zn", "Te", "Te", "Te", "Te", "Te", "Zn", "Zn", "Zn", "Zn", "Zn", "Te", "Te", "Te", "Te", "Te", "Zn", "Zn", "Zn", "Zn", "Zn", "Te", "Te", "Te", "Te", "Te", "Zn", "Zn", "Zn", "Zn", "Zn", "Te", "Te", "Te", "Te", "Te", "Zn", "Zn", "Zn", "Zn", "Zn", "Te", "Te", "Te", "Te", "Te", "Zn", "Zn", "Zn", "Zn", "Zn", "Te", "Te", "Te", "Te", "Te", "Zn", "Zn", "Zn", "Zn", "Zn", "Te", "Te", "Te", "Te", "Te", "Zn", "Zn", "Zn", "Zn", "Zn", "Te", "Te", "Te", "Te", "Te", "Te", "Hf", "Hf", "Hf", "Hf", "H", "H", "H", "H", "H", "H", "H", "H", "H", "H", "H", "H", "H", "H", "H", "H", "Hf", "Hf", "Hf", "Hf", "Hf", "Hf", "Hf", "Hf", "H", "H", "H", "H", "H", "H", "H", "H", "H", "H", "H", "H", "H", "H", "H", "H", "Hf", "Hf", "Hf", "Hf", "Hf", "Hf", "Hf", "Hf", "H", "H", "H", "H", "H", "H", "H", "H", "H", "H", "H", "H", "H", "H", "H", "H", "Hf", "Hf", "Hf", "Hf", "Hf", "Hf", "Hf", "Hf", "H", "H", "H", "H", "H", "H", "H", "H", "H", "H", "H", "H", "H", "H", "H", "H"], "cartesian_positions_angstrom": [[-0.227, 6.919, -17.15], [-1.348, 10.19, -17.135], [-6.7, 4.857, -17.144], [2.994, 8.045, -17.136], [-2.368, 2.71, -17.092], [-4.604, 9.087, -17.108], [0.916, 3.704, -17.105], [-3.446, 5.955, -17.026], [-8.344, 4.305, -16.165], [-4.041, 7.54, -16.097], [-1.999, 1.016, -16.085], [-7.246, 6.418, -16.099], [-5.079, 5.351, -16.07], [1.389, 7.41, -16.054], [-6.176, 8.577, -16.057], [0.333, 10.634, -16.024], [-5.086, 10.753, -16.036], [-0.684, 3.156, -16.013], [-0.774, 8.536, -16.012], [-3.003, 9.627, -16.017], [-1.754, 6.431, -15.965], [0.348, 5.306, -15.981], [-3.405, 11.382, -15.18], [-1.525, 10.765, -15.125], [-2.557, 3.172, -15.081], [-4.578, 3.675, -15.083], [-1.263, 4.742, -14.981], [0.865, 8.953, -14.947], [-6.512, 4.289, -14.91], [3.341, 8.57, -13.708], [-3.589, 5.898, -13.643], [0.127, 6.664, -13.163], [-0.139, 2.838, -13.022], [-4.22, 9.636, -13.026], [0.064, 10.651, -12.751], [2.368, 6.433, -11.692], [-2.303, 10.619, -11.524], [-1.96, 6.499, -11.518], [-2.088, 2.275, -11.278], [-6.968, 6.629, -11.236], [-6.542, 4.301, -10.138], [2.226, 8.594, -9.999], [-2.132, 8.57, -9.883], [2.159, 4.421, -9.87], [-2.167, 4.44, -9.865], [-4.404, 4.352, -8.45], [-8.629, 4.309, -8.43], [0.076, 8.638, -8.42], [-4.299, 8.623, -8.364], [-0.011, 4.352, -8.329], [-0.006, 10.826, -6.935], [-4.346, 6.468, -6.879], [-4.308, 10.81, -6.894], [0.004, 2.144, -6.898], [0.01, 6.516, -6.858], [2.162, 6.486, -5.35], [-2.162, 2.162, -5.35], [-2.162, 6.486, -5.35], [-2.162, 10.809, -5.35], [-6.486, 6.486, -5.35], [2.162, 8.647, -3.822], [-2.162, 4.324, -3.822], [-2.162, 8.647, -3.822], [-6.486, 4.324, -3.822], [-6.486, 8.647, -3.822], [-4.324, 8.647, -2.293], [0.0, 0.0, -2.293], [0.0, 4.324, -2.293], [0.0, 8.647, -2.293], [-4.324, 4.324, -2.293], [-4.324, 10.809, -0.764], [0.0, 2.162, -0.764], [0.0, 6.486, -0.764], [0.0, 10.809, -0.764], [-4.324, 6.486, -0.764], [-2.162, 6.486, 0.764], [-2.162, 10.809, 0.764], [-6.486, 6.486, 0.764], [2.162, 6.486, 0.764], [-2.162, 2.162, 0.764], [-2.162, 8.647, 2.293], [-6.486, 4.324, 2.293], [-6.486, 8.647, 2.293], [2.162, 8.647, 2.293], [-2.162, 4.324, 2.293], [0.0, 4.324, 3.822], [0.0, 8.647, 3.822], [-4.324, 4.324, 3.822], [-4.324, 8.647, 3.822], [-8.647, 4.324, 3.822], [0.0, 6.486, 5.35], [0.0, 10.809, 5.35], [-4.324, 6.486, 5.35], [-4.324, 10.809, 5.35], [0.0, 2.162, 5.35], [-6.465, 6.496, 6.869], [2.177, 6.376, 6.856], [-2.179, 2.24, 6.853], [-2.183, 6.442, 6.837], [-2.159, 10.853, 6.887], [2.196, 8.637, 8.247], [-2.034, 8.591, 8.341], [-6.621, 4.391, 8.454], [-2.206, 4.359, 8.491], [-6.49, 8.594, 8.515], [-4.182, 9.05, 9.738], [0.204, 8.136, 9.815], [-4.456, 3.978, 9.86], [-0.257, 0.498, 9.99], [-0.068, 4.238, 10.074], [-0.075, 10.32, 11.164], [-4.251, 11.229, 11.248], [0.585, 6.26, 11.673], [-0.521, 2.356, 11.83], [-3.342, 8.078, 12.172], [-5.334, 4.775, 12.343], [-2.122, 10.767, 13.114], [-3.047, 3.163, 13.284], [-5.455, 9.715, 13.477], [-1.071, 7.428, 13.736], [-4.763, 2.621, 14.322], [-2.637, 1.526, 14.32], [-3.74, 10.241, 14.38], [-1.481, 3.727, 14.377], [1.591, 4.796, 14.438], [2.721, 7.05, 14.411], [-6.986, 3.601, 14.368], [-1.563, 9.241, 14.416], [0.645, 8.06, 14.445], [-3.556, 4.717, 14.427], [-4.958, 8.095, 14.464], [-0.431, 0.448, 14.419], [-0.448, 5.763, 14.527], [0.666, 2.646, 14.513], [-2.679, 6.823, 14.596], [-5.952, 5.994, 14.6], [-0.922, 2.045, 15.412], [-5.364, 4.376, 15.408], [-4.281, 11.872, 15.499], [-6.5, 7.511, 15.581], [0.1, 9.704, 15.513], [-2.079, 5.245, 15.59], [1.151, 6.424, 15.621], [-3.25, 8.554, 15.601], [0.63, 8.097, 16.684], [-1.505, 3.637, 16.691], [-4.82, 2.696, 16.598], [-3.732, 10.232, 16.667], [-2.675, 6.932, 16.711], [-5.898, 5.882, 16.695], [-0.487, 0.485, 16.661], [1.647, 4.82, 16.757], [-1.571, 9.162, 16.638], [-3.77, 4.808, 16.655], [-6.942, 3.763, 16.6], [2.779, 7.008, 16.702], [-4.831, 8.03, 16.728], [0.56, 2.627, 16.715], [-2.593, 1.557, 16.634], [-0.466, 5.842, 16.745], [-1.027, 7.518, 17.76], [-3.189, 3.173, 17.75], [-2.097, 10.767, 17.733], [-5.345, 9.682, 17.822], [-4.279, 6.413, 17.804], [-7.513, 5.327, 17.789], [2.228, 8.61, 17.789], [0.052, 4.242, 17.855], [-0.475, 5.905, 18.912], [-2.638, 1.575, 18.883], [-1.571, 9.147, 18.868], [-4.819, 8.045, 18.92], [-3.717, 4.788, 18.886], [-6.965, 3.711, 18.883], [2.757, 6.992, 18.91], [0.6, 2.616, 18.931], [-2.64, 6.967, 18.897], [-4.808, 2.644, 18.858], [-3.703, 10.231, 18.89], [1.679, 4.815, 18.944], [-5.903, 5.885, 18.912], [-0.482, 0.479, 18.907], [0.611, 8.041, 18.89], [-1.587, 3.704, 18.911], [-2.106, 5.347, 20.016], [0.062, 9.663, 19.978], [-3.19, 8.59, 20.002], [-6.433, 7.505, 20.044], [-5.342, 4.252, 19.983], [-4.264, 11.828, 20.013], [1.146, 6.44, 20.043], [-1.036, 2.089, 20.018], [-1.579, 3.692, 21.121], [0.639, 8.096, 21.144], [-2.655, 6.995, 21.108], [-5.888, 5.853, 21.11], [-4.808, 2.629, 21.092], [-3.716, 10.202, 21.127], [1.685, 4.805, 21.162], [-0.504, 0.484, 21.137], [-3.751, 4.799, 21.106], [-1.556, 9.128, 21.087], [-4.799, 8.074, 21.135], [0.575, 2.608, 21.137], [-6.937, 3.698, 21.108], [2.767, 7.0, 21.15], [-0.471, 5.873, 21.129], [-2.652, 1.542, 21.117]]}, "structure_relaxed_in_r2scan": {"lattice_angstrom": [[4.324, 8.647, 0.0], [-8.647, 4.324, 0.0], [1.391, -5.982, 39.424]], "species": ["Hf", "Hf", "Hf", "Hf", "Hf", "Hf", "Hf", "Hf", "H", "H", "H", "H", "H", "H", "H", "H", "H", "H", "H", "H", "H", "H", "Hf", "H", "H", "Hf", "Hf", "Hf", "H", "Te", "Te", "Te", "Te", "Te", "Te", "Zn", "Zn", "Zn", "Zn", "Zn", "Te", "Te", "Te", "Te", "Te", "Zn", "Zn", "Zn", "Zn", "Zn", "Te", "Te", "Te", "Te", "Te", "Zn", "Zn", "Zn", "Zn", "Zn", "Te", "Te", "Te", "Te", "Te", "Zn", "Zn", "Zn", "Zn", "Zn", "Te", "Te", "Te", "Te", "Te", "Zn", "Zn", "Zn", "Zn", "Zn", "Te", "Te", "Te", "Te", "Te", "Zn", "Zn", "Zn", "Zn", "Zn", "Te", "Te", "Te", "Te", "Te", "Zn", "Zn", "Zn", "Zn", "Zn", "Te", "Te", "Te", "Te", "Te", "Zn", "Zn", "Zn", "Zn", "Zn", "Te", "Te", "Te", "Te", "Te", "Te", "Hf", "Hf", "Hf", "Hf", "H", "H", "H", "H", "H", "H", "H", "H", "H", "H", "H", "H", "H", "H", "H", "H", "Hf", "Hf", "Hf", "Hf", "Hf", "Hf", "Hf", "Hf", "H", "H", "H", "H", "H", "H", "H", "H", "H", "H", "H", "H", "H", "H", "H", "H", "Hf", "Hf", "Hf", "Hf", "Hf", "Hf", "Hf", "Hf", "H", "H", "H", "H", "H", "H", "H", "H", "H", "H", "H", "H", "H", "H", "H", "H", "Hf", "Hf", "Hf", "Hf", "Hf", "Hf", "Hf", "Hf", "H", "H", "H", "H", "H", "H", "H", "H", "H", "H", "H", "H", "H", "H", "H", "H"], "cartesian_positions_angstrom": [[-0.255, 6.937, -17.174], [-1.384, 10.205, -17.147], [-6.705, 4.87, -17.162], [2.981, 8.056, -17.12], [-2.384, 2.715, -17.102], [-4.637, 9.053, -17.14], [0.922, 3.676, -17.137], [-3.48, 5.964, -17.018], [-8.322, 4.324, -16.174], [-4.051, 7.556, -16.09], [-2.003, 1.029, -16.119], [-7.231, 6.426, -16.12], [-5.096, 5.29, -16.082], [1.355, 7.412, -16.072], [-6.202, 8.583, -16.085], [0.304, 10.655, -16.074], [-5.088, 10.739, -16.068], [-0.704, 3.191, -16.034], [-0.831, 8.544, -16.044], [-3.035, 9.663, -16.073], [-1.77, 6.395, -15.988], [0.275, 5.28, -16.029], [-3.401, 11.405, -15.199], [-1.564, 10.708, -15.112], [-2.536, 3.135, -15.088], [-4.62, 3.638, -15.063], [-1.321, 4.739, -14.955], [0.839, 8.981, -15.003], [-6.499, 4.272, -14.79], [3.276, 8.613, -13.767], [-3.648, 5.856, -13.611], [0.097, 6.686, -13.213], [-0.079, 2.882, -12.989], [-4.168, 9.634, -13.02], [0.067, 10.624, -12.736], [2.42, 6.524, -11.825], [-2.283, 10.614, -11.515], [-1.951, 6.486, -11.527], [-2.061, 2.269, -11.309], [-6.97, 6.655, -11.166], [-6.531, 4.306, -10.108], [2.234, 8.595, -9.991], [-2.128, 8.559, -9.856], [2.179, 4.486, -9.874], [-2.146, 4.427, -9.847], [-4.387, 4.355, -8.454], [-8.626, 4.302, -8.433], [0.088, 8.63, -8.423], [-4.31, 8.622, -8.366], [0.024, 4.353, -8.338], [-0.002, 10.823, -6.92], [-4.346, 6.468, -6.863], [-4.306, 10.81, -6.873], [0.006, 2.143, -6.886], [0.012, 6.51, -6.838], [2.162, 6.486, -5.35], [-2.162, 2.162, -5.35], [-2.162, 6.486, -5.35], [-2.162, 10.809, -5.35], [-6.486, 6.486, -5.35], [2.162, 8.647, -3.822], [-2.162, 4.324, -3.822], [-2.162, 8.647, -3.822], [-6.486, 4.324, -3.822], [-6.486, 8.647, -3.822], [-4.324, 8.647, -2.293], [0.0, 0.0, -2.293], [0.0, 4.324, -2.293], [0.0, 8.647, -2.293], [-4.324, 4.324, -2.293], [-4.324, 10.809, -0.764], [0.0, 2.162, -0.764], [0.0, 6.486, -0.764], [0.0, 10.809, -0.764], [-4.324, 6.486, -0.764], [-2.162, 6.486, 0.764], [-2.162, 10.809, 0.764], [-6.486, 6.486, 0.764], [2.162, 6.486, 0.764], [-2.162, 2.162, 0.764], [-2.162, 8.647, 2.293], [-6.486, 4.324, 2.293], [-6.486, 8.647, 2.293], [2.162, 8.647, 2.293], [-2.162, 4.324, 2.293], [0.0, 4.324, 3.822], [0.0, 8.647, 3.822], [-4.324, 4.324, 3.822], [-4.324, 8.647, 3.822], [-8.647, 4.324, 3.822], [0.0, 6.486, 5.35], [0.0, 10.809, 5.35], [-4.324, 6.486, 5.35], [-4.324, 10.809, 5.35], [0.0, 2.162, 5.35], [-6.461, 6.495, 6.877], [2.177, 6.373, 6.873], [-2.176, 2.248, 6.867], [-2.183, 6.459, 6.85], [-2.159, 10.852, 6.902], [2.215, 8.64, 8.25], [-2.007, 8.597, 8.354], [-6.628, 4.396, 8.444], [-2.207, 4.371, 8.481], [-6.467, 8.591, 8.512], [-4.156, 9.048, 9.763], [0.247, 8.132, 9.862], [-4.46, 3.94, 9.85], [-0.273, 0.51, 10.045], [-0.067, 4.269, 10.079], [-0.054, 10.323, 11.201], [-4.232, 11.228, 11.275], [0.641, 6.247, 11.666], [-0.556, 2.393, 11.834], [-3.376, 8.028, 12.183], [-5.374, 4.809, 12.297], [-2.097, 10.749, 13.154], [-3.071, 3.2, 13.309], [-5.447, 9.812, 13.5], [-1.081, 7.397, 13.681], [-4.762, 2.624, 14.319], [-2.641, 1.559, 14.335], [-3.726, 10.256, 14.393], [-1.514, 3.744, 14.393], [1.623, 4.816, 14.462], [2.685, 7.088, 14.462], [-6.996, 3.621, 14.334], [-1.59, 9.189, 14.423], [0.618, 8.026, 14.451], [-3.555, 4.777, 14.394], [-4.979, 8.177, 14.496], [-0.442, 0.46, 14.41], [-0.441, 5.796, 14.564], [0.649, 2.687, 14.51], [-2.674, 6.878, 14.618], [-5.915, 6.034, 14.562], [-0.911, 2.049, 15.411], [-5.369, 4.423, 15.361], [-4.282, 11.919, 15.5], [-6.514, 7.495, 15.597], [0.084, 9.683, 15.508], [-2.096, 5.258, 15.608], [1.131, 6.431, 15.652], [-3.266, 8.567, 15.6], [0.611, 8.096, 16.694], [-1.513, 3.641, 16.692], [-4.826, 2.687, 16.592], [-3.714, 10.244, 16.666], [-2.681, 6.935, 16.711], [-5.899, 5.879, 16.683], [-0.497, 0.497, 16.663], [1.642, 4.816, 16.768], [-1.582, 9.159, 16.645], [-3.789, 4.804, 16.645], [-6.927, 3.759, 16.593], [2.78, 7.01, 16.702], [-4.833, 8.024, 16.726], [0.552, 2.628, 16.716], [-2.607, 1.55, 16.62], [-0.481, 5.837, 16.755], [-1.035, 7.51, 17.775], [-3.191, 3.166, 17.733], [-2.097, 10.772, 17.73], [-5.352, 9.684, 17.814], [-4.286, 6.413, 17.802], [-7.517, 5.322, 17.766], [2.222, 8.608, 17.781], [0.04, 4.235, 17.856], [-0.492, 5.892, 18.93], [-2.637, 1.57, 18.886], [-1.574, 9.148, 18.871], [-4.828, 8.036, 18.919], [-3.727, 4.778, 18.89], [-6.968, 3.709, 18.883], [2.762, 6.987, 18.919], [0.594, 2.595, 18.93], [-2.647, 6.946, 18.909], [-4.81, 2.635, 18.861], [-3.702, 10.22, 18.89], [1.683, 4.794, 18.946], [-5.902, 5.869, 18.911], [-0.481, 0.467, 18.908], [0.605, 8.033, 18.901], [-1.598, 3.687, 18.919], [-2.118, 5.33, 20.049], [0.062, 9.655, 19.985], [-3.191, 8.579, 20.01], [-6.43, 7.481, 20.05], [-5.347, 4.242, 20.003], [-4.261, 11.813, 20.028], [1.146, 6.425, 20.054], [-1.031, 2.067, 20.038], [-1.59, 3.676, 21.134], [0.663, 8.065, 21.152], [-2.659, 6.98, 21.122], [-5.882, 5.835, 21.132], [-4.813, 2.621, 21.091], [-3.712, 10.192, 21.141], [1.682, 4.804, 21.159], [-0.506, 0.452, 21.158], [-3.755, 4.779, 21.133], [-1.562, 9.113, 21.082], [-4.786, 8.046, 21.144], [0.588, 2.575, 21.14], [-6.938, 3.677, 21.123], [2.76, 6.979, 21.167], [-0.469, 5.863, 21.123], [-2.65, 1.523, 21.123]]}}], "notes_on_the_results": {"notes": ["in cells 1, 2, 3 and 4 the two interfaces together are rich in the semiconductor's anions, as the search could choose among a face's endings and add atoms; a real contact with fewer to draw on could have another barrier", "the search could add or remove atoms at the chemical potentials given, as if from a reservoir, and the interface energy includes what that gained; had the two crystals been their only source, with pure elements left over, the same cells would give 1.22 J/m², or less if those elements reacted in turn", "the learned potential has this contact's own cell up to 5% from r²SCAN's, so its choice of cells, and the strain energy that the interface energy rests on, are less sure", "the calculated gap is 0.2 to 0.4 eV narrower than the measured one"]}, "run_times": ["structure search with the learned potential PET-MAD, 8 runs (149 to 270 atoms): 670 to 2,577 s each on 16 vCPUs (AMD EPYC).", "r²SCAN relaxation in our DFT code, 2 runs (252 to 270 atoms): 331 to 645 s each on 60 vCPUs (AMD EPYC).", "r²SCAN single point in our DFT code (270 atoms): 1,743 s on 60 vCPUs (AMD EPYC).", "r²SCAN relaxation in our DFT code, 2 runs (208 to 219 atoms): 398 to 1,568 s each on 16 vCPUs (AMD EPYC).", "r²SCAN single point in our DFT code, 3 runs (208 to 252 atoms): 179 to 278 s each on 60 vCPUs (AMD EPYC)."]}